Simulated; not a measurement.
{"formula": "Mg2NbN3", "space_group": "C2/m", "property": "orbital make-up of the electronic states", "method": {"name": "r²SCAN, with Löwdin's projections of the states", "program": "our DFT code", "known_error": "In our tests on 61 crystals, our DFT code and VASP agreed within 0.05 eV on a centre and 1 point on a share nine times in ten, but another choice of orbitals often changes a share by 10 to 60% of itself, and typically moves a centre by 0.1 eV, or by 0.3 for an early metal's d and 0.7 for a metal's p."}, "notes": ["Our DFT code projects the states on free atoms' orbitals, made orthogonal by Löwdin's method, and our own script averages over energy, so counts and shares are approximate.", "A shell's centre is the mean energy of the middle 80% of its filled states, over all its element's atoms, and its marks are the means around their 10% and 90% points. Its count includes its share of the bonds, so a formally empty shell has one too.", "What a shell has below the lowest energy that is counted, as in the 2s bands of N, O and F, is left out, so its count can be short.", "Energies are from the valence-band top, and states are counted down to −12 eV. A shell may have gaps between its marks, so its centre is a mean and needn't be a level. Weight in a distant band can pull a mark far out, and the centre too.", "The shares of the highest filled and the lowest empty state are means over any states that are degenerate with them. Those within 0.3 eV can differ, since a flatter band nearby can outweigh that state.", "The rest of the states lies in shells that aren't named, such as most elements' outer s, or in no orbital, as between the atoms. Most metals' empty p shells aren't projected on, so their neighbours' counts and shares take in part of that weight.", "The remaining notes are on the crystal's structure and ground state.", "The gap in r²SCAN is typically 20 to 30% too narrow, by our tests."], "structure": {"cell": {"a": 5.356, "b": 9.261, "c": 5.347, "beta": 109.67}, "sites": [["Mg", "2a", 0, 0, 0], ["Mg", "2d", 0, 0.5, 0.5], ["Mg", "4g", 0, 0.3368, 0], ["Nb", "4h", 0, 0.1682, 0.5], ["N", "4i", 0.2322, 0, 0.7388], ["N", "8j", 0.2484, 0.1738, 0.2666]], "relaxed_in": "r²SCAN", "starting_structure": "a calculated one from the Materials Project"}, "values": {"filled_shells": {"Nb 4d": {"electrons_per_atom": 2.9, "centre_eV": -3.92, "lower_mark_eV": -5.5, "upper_mark_eV": -1.9}, "N 2p": {"electrons_per_atom": 4.5, "centre_eV": -2.64, "lower_mark_eV": -5.0, "upper_mark_eV": -0.8}}, "shares_within_0.3_eV_of_the_valence_band_top_percent": {"N 2p": 95, "Nb 4d": 2, "the rest": 3}, "shares_within_0.3_eV_of_the_conduction_band_bottom_percent": {"Nb 4d": 63, "N 2p": 23, "the rest": 15}, "shares_of_the_highest_filled_state_percent": {"N 2p": 98, "the rest": 2}, "shares_of_the_lowest_empty_state_percent": {"Nb 4d": 65, "N 2p": 19, "the rest": 16}}, "ground_state": {"method": "r²SCAN", "program": "our DFT code", "energy_above_hull_meV_per_atom": 17, "magnetic_order": "none"}, "notes_on_the_results": {"notes": ["The remaining notes are on the crystal's structure and ground state.", "The crystal lies 17 meV per atom above another structure of this formula, one from the Materials Project in space group C2/c."]}, "run_times": {"this_property": ["Our DFT code, r²SCAN single point with density of states (12 atoms, 180 k-points, 1,859-point k-mesh for the density of states): 24 s on 16 vCPUs (AMD EPYC)."]}}